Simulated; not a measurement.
{"formula": "K2CuRhCl6", "space_group": "Fm-3m", "property": "spin–orbit splittings at the band edges", "method": {"name": "r²SCAN with spin–orbit coupling", "program": "dft", "known_error": "In our tests on 11 semiconductors with no atom heavier than tellurium, r²SCAN's split-off energies were typically 5% under the measured ones (in Carrier and Wei, arXiv:cond-mat/0403409), while its gaps are usually too narrow, and its spin splittings have had only one test against measurement (Sakano et al., arXiv:1205.3005)."}, "notes": ["The bands, and so the gap, were made self-consistent with spin–orbit coupling, with no atom moved.", "The crystal has an inversion, which with time reversal keeps every level twofold, so no band's spins are split.", "The remaining notes are on the crystal's structure and ground state.", "r²SCAN binds monovalent Cu in halides too weakly against divalent Cu and the metal, by 0.3 to 0.5 eV for each Cu atom in our tests against measurement. So it makes the real CuCl, CuBr and CuI unstable, and halides with less Cu too stable.", "r²SCAN puts Cu's and Ag's filled d levels too high, so such a compound's gap is typically 1 to 2 eV too narrow, and can close."], "values": {"r²SCAN_gap_without_the_coupling_eV": 0.59, "r²SCAN_gap_with_the_coupling_eV": 0.57, "valence_top_at": "L", "conduction_bottom_at": "X", "valence_spin_splitting_meV": 0, "valence_spin_splitting_coefficient_α_eV_Å": 0, "conduction_spin_splitting_meV": 0, "conduction_spin_splitting_coefficient_α_eV_Å": 0}, "structure": {"cell": {"a": 9.672}, "sites": [["K", "8c", 0.25, 0.25, 0.25], ["Cu", "4a", 0, 0, 0], ["Rh", "4b", 0.5, 0.5, 0.5], ["Cl", "24e", 0.2537, 0, 0]], "relaxed_in": "r²SCAN", "starting_structure": "a calculated one from the Alexandria database"}, "ground_state": {"method": "r²SCAN", "program": "dft", "energy_above_hull_meV_per_atom": 19, "magnetic_order": "none"}, "notes_on_the_results": {"notes": ["Without the coupling, neither edge is a threefold level that lies clear of the other bands, so no split-off energy is given."]}, "run_times": {"this_property": ["r²SCAN+SOC single point with band energies (10 atoms, 4×4×4 k-mesh, with a search for the band edges over many further k-points): 7 s on 16 vCPUs (Intel Xeon)."]}}